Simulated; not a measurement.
{"formula": "Lu2O3", "space_group": "Ia-3", "property": "relaxed structure and ground state", "method": {"name": "vdW-DF3-opt2", "program": "VASP 6.6.1", "in_general": "The crystal is relaxed with density functional theory in VASP, a plane-wave PAW code, using vdW-DF3-opt2, a nonlocal van der Waals functional, with spin. DFT starts from a learned potential's guess (PET-MAD or PET-OMat) where that lies near the starting structure, and from the starting structure too where the guess goes far. A few collinear magnetic orders are tried wherever a moment survives, and the relaxation keeps the starting symmetry unless such an order lowers it. All this is at 0 K, for perfectly ordered crystals, without zero-point energy, spin–orbit coupling or a Hubbard U. VASP gives the energies, forces and stresses, and our own optimiser moves the atoms and the cell, with the stress corrected for the finite cutoff."}, "values": {"volume_Å3_per_atom": 13.98, "density_g_per_cm3": 9.45, "formation_energy_eV_per_atom": -3.746, "band_gap_eV": 3.54, "least_direct_gap_eV": 3.54, "magnetic_order": "none"}, "structure": {"cell": {"a": 10.379}, "sites": [["Lu", "8a", 0, 0, 0], ["Lu", "24d", 0.2831, 0, 0.25], ["O", "48e", 0.0975, 0.1418, 0.6298]], "relaxed_in": "vdW-DF3-opt2", "starting_structure": "a published one from the Crystallography Open Database, whose coordinates are uncertain", "before_relaxation": {"space_group": "Ia-3", "cell": {"a": 10.396}, "sites": [["Lu", "8a", 0, 0, 0], ["Lu", "24d", 0.28, 0, 0.25], ["O", "48e", 0.105, 0.135, 0.63]]}}, "measured": ["Measured at an unlisted temperature: a = 10.396 Å (Bommer, Zeitschrift für anorganische und allgemeine Chemie 241, 273, 1939; COD 1537844). Cells that old were often given in kX units, and so may be 0.2% too short. The relaxed volume is 0.5% smaller. Only the cell is compared, since that entry's coordinates are uncertain."], "notes_on_the_results": {"notes": ["Relaxed Lu₂O₃: space group Ia-3, 40 atoms in the primitive cell, 13.98 Å³ per atom, 9.45 g/cm³", "Neighbours: Lu1 has 6 O at 2.24 Å [LuO₆ octahedron, angles 80 to 100°]. Lu2 has 6 O (2 at 2.19, 2 at 2.22 and 2 at 2.29 Å). O has 4 Lu at 2.19 to 2.29 Å. The shortest Lu–Lu distance is 3.44 Å.", "Formation energy: −3.746 eV per atom, from hcp Lu (space group P6_3/mmc) and O₂ molecules.", "Magnetism: no moments survive from a start with parallel spins.", "Band gap (vdW-DF3-opt2): 3.54 eV, direct, at Γ."]}, "run_times": {"this_calculation": ["The learned potential PET-MAD, first guess at the structure, which DFT may not use (40 atoms): 10 s on 4 vCPUs (Intel Xeon).", "VASP, vdW-DF3-opt2 single point, 2 runs (40 atoms): 23 min (32 k-points) and 32 min (2×2×2 k-mesh, spin-polarised, light settings) on 32 vCPUs (AMD EPYC).", "The learned potential PET-OMat, finite-difference Hessian to precondition DFT's relaxation (40 atoms): 9 s on 4 vCPUs (Intel Xeon).", "VASP, vdW-DF3-opt2 relaxation (40 atoms, 2×2×2 k-mesh, 12 steps): 57 min on 32 vCPUs (AMD EPYC).", "VASP, vdW-DF3-opt2 single point with band energies (40 atoms, 3×3×3 k-mesh, bands at 27 k-points): 10 min on 32 vCPUs (AMD EPYC).", "Together these used 65 vCPU-hours."]}}